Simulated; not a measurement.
{"material": "amorphous SiO₂/largely crystalline HfO₂ with an oxide layer of 50% V and 50% Y, at 3.6×10¹⁴ cations/cm²", "family": "thinner and thicker dipole layers between amorphous silica and largely crystalline hafnia", "design": {"dopant": "V", "codopant": "Y", "share": 50, "cations": 4}, "added_cations_1e14_per_cm2": {"V": 1.81, "Y": 1.81}, "method": "Learned potentials made this structure. NEP89 quenched the two films, and PET-MAD relaxed them, and then, with every mass set to 25 u, melted the middle of the stack at 5000 K, held it at 3200 K for 4.5 ps, cooled it to 1400 K in 9 ps and then to 100 K, and relaxed it. r²SCAN at 500 eV (PAW, Γ point, dipole correction) then relaxed it for up to 12 steps, towards 0.12 eV/Å. Atoms tagged 0 stayed where the potentials put them, and those tagged 2 moved as one body. The undoped stacks' and crystalline oxides' values were calculated beforehand in the DFT code, with the same PAW files. A threshold shift is the vacuum step of a blank, which is the same stack with a layer of HfO₂, less this stack's. The blank's layer has as many cations as this one. What HSE06 adds to the blank is taken from a blank with eight. No cell was tested for whether bonds still join the silica to the hafnia.", "check_against_measurements": "At this dose the method failed its check. With La, Al and Y, mean shifts from the blank were 0.165 V off, where predicting no shift gives 0.166, though the three came out in the measured order. From the stack with no layer, which wasn't the check's zero, they were 0.05 V off. The measured values were interpolated or scaled from other doses, and the other elements and quantities are unchecked at this one. No measured shift was compared for V. Measured with Y alone, in other stacks: −0.14 V for 0.1 nm of its oxide, and −0.22 V for 0.7 nm (Zheng et al., IEEE Transactions on Electron Devices, 2022).", "limits": "There is no silicon channel, gate metal or fixed charge, and the layer was put at the interface by hand. The potentials have no explicit long-range electrostatics. PET-MAD's energies favour large dipoles more than r²SCAN's do, so it probably exaggerates differences between layers. The slab's free faces can set its gap. The melt's height is fixed by an assumed volume for each oxide, which the added thickness mostly repeats.", "note": "This is one small glass. Its step scatters from glass to glass by 0.6 to 1.2 V, depending on the layer, so only the mean of many is a prediction. A state's shares are as the DFT code divides it among the atoms, and another division would give other shares.", "zero_of_the_shifts": "The blank only adds HfO₂ to HfO₂, which should shift nothing, yet its vacuum step lies 0.21 ± 0.05 V from that of the stack with no layer, for an unknown cause. So the zero of these shifts is unsure by about that much, and those from the blank were mostly more negative than the measured ones. This layer's mean shift is negative from the blank and positive from the stack with no layer, so the calculation doesn't show which way it moves a threshold.", "threshold_shift_of_all_cells_V": {"mean": -0.202, "standard_error": 0.075, "cells": 128, "mean_from_the_stack_with_no_layer": 0.011}, "r2SCAN": {"vacuum_step_hafnia_less_silica_eV": -1.328, "slab_gap_eV": 2.301, "highest_filled_state_shares": {"O": 0.94, "Si": 0.02, "Hf": 0.02, "V": 0.0, "Y": 0.02}, "lowest_empty_state_shares": {"O": 0.27, "Si": 0.01, "Hf": 0.03, "V": 0.69, "Y": 0.0}, "threshold_shift_V": 0.664, "largest_force_left_eV_per_angstrom": 0.239, "dopants": {"V": {"effective_coordination_number": 3.77, "oxygen_bond_angstrom": 1.722, "share_of_its_oxygens_on_Si": 0.14, "share_of_its_oxygens_on_Hf": 0.57}, "Y": {"effective_coordination_number": 4.95, "oxygen_bond_angstrom": 2.261, "share_of_its_oxygens_on_Si": 0.6, "share_of_its_oxygens_on_Hf": 0.3}}, "Si_O_Si_bridges": 41, "oxygens_on_one_Si": 14, "O_O_bonds": 0}, "structure_from_the_learned_potentials": {"cell_angstrom": [10.5, 10.5, 28.0], "elements": "O Si Si O Si Si O O O O O O O O Si Si O Si O O Si O Si O O O O O O O O O Si Si Si Si O Si O O O O O O O O O Si Si Si O O Si O Si Si Si O O Si O Si O O O O O O O O Si O O O O Hf O Hf Hf O O Hf O O Hf O O O O O O O O O Hf O O O O Hf Hf O Hf Hf Hf O O Hf O Hf O O Hf Hf Hf O Hf O Hf Hf O Hf O O O O O O O O O O O O Hf O O Hf O O Hf Hf O O O O O O V Y O O Y O O V", "tags": "001111010100100111101010100001111000001110011111100001000101111000001001212112212111211222221112121212211222212222211212111111122121111222211212111111111111", "positions_angstrom": [[3.792, 8.636, 7.627], [7.759, 6.128, 5.894], [9.826, 1.135, 9.366], [7.915, 0.304, 12.186], [0.156, 8.628, 8.914], [1.387, 8.777, 11.567], [2.529, 9.743, 5.698], [4.268, 5.212, 9.874], [0.84, 8.974, 7.501], [9.639, 7.371, 8.95], [9.82, 1.981, 8.03], [0.315, 0.647, 6.01], [1.314, 8.371, 10.005], [5.934, 2.507, 5.604], [5.158, 8.145, 8.368], [7.524, 1.499, 11.236], [7.759, 3.072, 11.637], [3.098, 1.714, 8.851], [7.187, 2.986, 14.855], [5.305, 6.587, 7.986], [1.582, 1.296, 11.288], [7.894, 6.068, 7.505], [5.008, 5.232, 11.299], [7.062, 10.428, 5.558], [6.612, 3.352, 9.323], [6.581, 5.103, 5.446], [7.075, 1.338, 7.756], [5.059, 8.904, 5.32], [7.426, 7.683, 5.485], [4.953, 8.348, 9.984], [2.943, 8.553, 11.923], [5.979, 1.318, 10.597], [7.502, 4.162, 10.411], [0.003, 4.905, 6.033], [1.467, 10.311, 6.783], [2.9, 5.617, 5.827], [6.392, 8.9, 7.626], [5.436, 4.038, 5.911], [6.626, 5.354, 11.062], [4.83, 4.003, 12.37], [8.349, 1.35, 9.896], [0.161, 3.307, 5.88], [8.515, 2.015, 5.707], [4.603, 6.608, 12.044], [1.0, 10.365, 11.861], [0.374, 1.829, 10.376], [2.85, 3.217, 9.075], [0.182, 0.134, 15.476], [6.056, 1.858, 8.925], [7.073, 1.446, 6.137], [10.377, 5.223, 7.632], [4.625, 1.343, 8.335], [3.629, 8.592, 5.991], [8.776, 4.889, 9.725], [6.535, 8.962, 5.987], [9.963, 1.967, 6.41], [4.356, 5.309, 8.251], [2.161, 2.233, 12.429], [9.2, 5.596, 5.312], [6.241, 1.867, 15.471], [2.958, 0.933, 10.403], [4.484, 8.16, 11.554], [9.921, 10.017, 9.332], [1.372, 5.433, 5.359], [4.016, 4.548, 5.24], [2.956, 5.472, 7.452], [5.168, 4.098, 7.526], [2.117, 0.875, 7.856], [9.197, 1.702, 17.914], [3.246, 7.139, 5.419], [9.157, 5.873, 8.485], [0.832, 1.532, 15.829], [4.329, 7.461, 22.76], [2.423, 3.483, 17.265], [0.831, 10.275, 22.715], [5.978, 10.178, 18.42], [4.421, 9.062, 19.094], [0.831, 3.655, 21.225], [4.331, 8.907, 21.238], [8.046, 8.637, 14.079], [6.083, 5.07, 20.744], [2.478, 4.985, 18.626], [6.676, 6.916, 18.58], [10.107, 9.718, 16.755], [4.33, 3.654, 21.227], [2.46, 8.746, 17.151], [3.308, 0.552, 16.629], [6.083, 10.32, 20.754], [0.83, 5.02, 22.7], [7.828, 10.274, 22.715], [7.833, 5.022, 22.7], [2.581, 5.069, 20.744], [1.597, 6.723, 15.878], [6.119, 0.507, 14.612], [2.679, 10.184, 18.607], [7.828, 2.217, 22.756], [3.691, 6.284, 17.619], [7.828, 7.461, 22.759], [4.281, 1.053, 18.843], [6.08, 6.317, 22.33], [7.242, 7.202, 16.719], [4.328, 2.215, 22.758], [0.831, 8.908, 21.24], [0.389, 2.633, 17.401], [9.686, 0.032, 18.68], [2.581, 2.54, 20.943], [9.581, 7.794, 20.949], [7.83, 8.908, 21.239], [9.579, 10.32, 20.759], [6.158, 5.062, 18.618], [6.08, 7.794, 20.947], [2.58, 10.321, 20.756], [9.58, 6.315, 22.33], [9.579, 1.073, 22.339], [2.58, 6.316, 22.33], [0.944, 6.352, 18.579], [9.602, 5.268, 18.54], [0.83, 2.217, 22.755], [9.258, 9.554, 12.932], [6.08, 1.069, 22.337], [4.394, 3.924, 18.923], [0.631, 7.892, 17.309], [5.424, 9.036, 12.522], [6.133, 1.45, 17.105], [0.758, 9.037, 19.084], [6.532, 5.177, 16.685], [6.354, 6.962, 14.902], [9.579, 2.542, 20.945], [4.334, 10.273, 22.712], [3.527, 0.341, 13.962], [4.331, 5.02, 22.701], [0.143, 8.155, 12.387], [0.718, 3.894, 19.145], [9.204, 6.984, 17.31], [6.115, 8.984, 14.388], [9.581, 5.069, 20.743], [6.078, 2.541, 20.944], [7.829, 3.656, 21.226], [2.581, 7.795, 20.948], [6.347, 9.039, 16.7], [4.111, 2.363, 17.354], [2.58, 1.071, 22.338], [7.872, 4.195, 19.083], [0.83, 7.461, 22.759], [9.646, 0.332, 14.308], [4.78, 2.765, 15.457], [9.899, 4.289, 16.944], [1.138, 1.038, 18.591], [3.026, 9.977, 15.245], [4.207, 1.878, 12.301], [1.35, 9.605, 14.898], [3.877, 5.765, 15.06], [5.887, 4.747, 14.588], [4.021, 8.49, 15.121], [7.852, 9.63, 19.012], [3.274, 6.93, 16.025]]}, "structure_after_r2SCAN": {"cell_angstrom": [10.5, 10.5, 28.0], "elements": "O Si Si O Si Si O O O O O O O O Si Si O Si O O Si O Si O O O O O O O O O Si Si Si Si O Si O O O O O O O O O Si Si Si O O Si O Si Si Si O O Si O Si O O O O O O O O Si O O O O Hf O Hf Hf O O Hf O O Hf O O O O O O O O O Hf O O O O Hf Hf O Hf Hf Hf O O Hf O Hf O O Hf Hf Hf O Hf O Hf Hf O Hf O O O O O O O O O O O O Hf O O Hf O O Hf Hf O O O O O O V Y O O Y O O V", "tags": "001111010100100111101010100001111000001110011111100001000101111000001001212112212111211222221112121212211222212222211212111111122121111222211212111111111111", "positions_angstrom": [[3.792, 8.636, 7.627], [7.759, 6.128, 5.894], [9.791, 1.09, 9.343], [7.867, 0.177, 12.221], [0.156, 8.6, 8.916], [1.375, 8.648, 11.618], [2.529, 9.743, 5.698], [4.24, 5.284, 9.869], [0.84, 8.974, 7.501], [9.613, 7.368, 8.93], [9.82, 1.981, 8.03], [0.315, 0.647, 6.01], [1.251, 8.264, 10.05], [5.934, 2.507, 5.604], [5.158, 8.145, 8.368], [7.487, 1.418, 11.272], [7.734, 3.013, 11.615], [3.136, 1.453, 9.001], [7.556, 3.706, 14.62], [5.305, 6.587, 7.986], [1.519, 1.114, 11.256], [7.894, 6.068, 7.505], [5.092, 5.432, 11.238], [7.062, 10.428, 5.558], [6.598, 3.338, 9.32], [6.581, 5.103, 5.446], [7.075, 1.338, 7.756], [5.059, 8.904, 5.32], [7.426, 7.683, 5.485], [4.952, 8.466, 9.942], [2.954, 8.54, 11.93], [5.967, 1.284, 10.572], [7.53, 4.121, 10.395], [0.003, 4.905, 6.033], [1.467, 10.311, 6.783], [2.9, 5.617, 5.827], [6.392, 8.9, 7.626], [5.436, 4.038, 5.911], [6.704, 5.392, 10.963], [4.835, 4.296, 12.343], [8.336, 1.262, 9.939], [0.161, 3.307, 5.88], [8.515, 2.015, 5.707], [4.872, 6.842, 11.976], [0.855, 10.231, 11.827], [0.378, 1.748, 10.319], [3.195, 2.853, 9.768], [0.444, 0.904, 15.144], [6.066, 1.835, 8.937], [7.073, 1.446, 6.137], [10.377, 5.223, 7.632], [4.625, 1.343, 8.335], [3.629, 8.592, 5.991], [8.813, 4.828, 9.692], [6.535, 8.962, 5.987], [9.963, 1.967, 6.41], [4.356, 5.309, 8.251], [2.027, 2.094, 12.368], [9.2, 5.596, 5.312], [6.629, 2.573, 15.232], [2.795, 0.507, 10.354], [4.54, 8.372, 11.533], [9.904, 9.981, 9.291], [1.372, 5.433, 5.359], [4.016, 4.548, 5.24], [2.956, 5.472, 7.452], [5.168, 4.098, 7.526], [2.117, 0.875, 7.856], [9.568, 2.533, 17.71], [3.246, 7.139, 5.419], [9.157, 5.873, 8.485], [0.952, 2.366, 15.443], [4.729, 8.29, 22.489], [2.802, 4.238, 17.017], [1.232, 11.104, 22.444], [6.356, 10.91, 18.137], [4.773, 9.844, 18.835], [1.231, 4.485, 20.954], [4.732, 9.736, 20.967], [8.353, 9.042, 14.445], [6.483, 5.9, 20.472], [2.862, 5.76, 18.349], [7.134, 7.717, 18.244], [10.453, 10.524, 16.479], [4.73, 4.484, 20.956], [2.78, 9.66, 16.849], [3.599, 1.423, 16.362], [6.483, 11.149, 20.482], [1.23, 5.85, 22.429], [8.229, 11.104, 22.443], [8.233, 5.851, 22.429], [2.981, 5.898, 20.473], [1.969, 7.577, 15.555], [6.513, 1.196, 14.396], [3.047, 11.005, 18.343], [8.228, 3.046, 22.485], [4.063, 7.014, 17.246], [8.228, 8.291, 22.487], [4.676, 1.83, 18.593], [6.48, 7.146, 22.059], [7.625, 7.967, 16.312], [4.729, 3.044, 22.487], [1.231, 9.738, 20.969], [0.752, 3.422, 17.098], [10.058, 0.838, 18.406], [2.982, 3.37, 20.672], [9.981, 8.623, 20.677], [8.231, 9.737, 20.968], [9.98, 11.15, 20.487], [6.585, 5.891, 18.332], [6.48, 8.623, 20.676], [2.98, 11.151, 20.484], [9.98, 7.145, 22.059], [9.979, 1.903, 22.068], [2.98, 7.146, 22.059], [1.37, 7.157, 18.274], [9.996, 6.092, 18.248], [1.231, 3.046, 22.484], [9.458, 9.707, 13.004], [6.48, 1.899, 22.066], [4.793, 4.744, 18.658], [1.011, 8.698, 17.039], [5.448, 9.367, 12.39], [6.53, 2.148, 16.862], [1.138, 9.839, 18.819], [6.98, 5.924, 16.397], [6.375, 7.654, 14.688], [9.98, 3.371, 20.673], [4.735, 11.102, 22.441], [3.986, 0.968, 13.772], [4.732, 5.85, 22.429], [0.182, 8.084, 12.546], [1.108, 4.706, 18.872], [9.612, 7.78, 17.024], [6.318, 9.687, 14.172], [9.981, 5.898, 20.471], [6.479, 3.371, 20.673], [8.229, 4.485, 20.954], [2.981, 8.624, 20.677], [6.599, 9.755, 16.443], [4.514, 3.154, 17.138], [2.98, 1.901, 22.067], [8.282, 5.016, 18.816], [1.231, 8.29, 22.488], [9.865, 0.817, 13.984], [5.186, 3.492, 15.277], [10.308, 5.104, 16.666], [1.507, 1.848, 18.295], [3.341, 10.721, 15.082], [4.033, 2.366, 11.843], [1.683, 10.446, 14.596], [4.053, 6.272, 14.702], [6.163, 5.388, 14.364], [4.319, 9.201, 14.91], [8.238, 10.421, 18.742], [3.66, 7.549, 15.626]]}, "run_times": ["melt and quench of 2 cells with the learned potential PET-MAD, 64 runs (156 atoms): 1,928 to 7,287 s each on 4 vCPUs (AMD EPYC, Intel Xeon).", "r²SCAN relaxation, 128 runs (156 atoms): 80 to 894 s each on 16 vCPUs (AMD EPYC, Intel Xeon).", "HSE06 single point, 4 runs (156 atoms): 507 to 569 s each on 16 vCPUs (AMD EPYC)."]}